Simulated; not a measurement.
{"formula": "Ba2YbReO6", "space_group": "Fm-3m", "property": "electric field gradients and quadrupole couplings", "method": {"name": "r²SCAN", "program": "dft", "known_error": "In our tests on 74 crystals, none a known magnet or with a U, 83 quadrupole couplings lay typically 10% from the measured ones, but small ones can be far off, and in four salts with nearly degenerate d orbitals Fe's Mössbauer splittings were mostly 1.6 to 3 times too large."}, "notes": ["The gradients are for atoms at rest. Vzz is the tensor's principal value of largest size. A coupling is the size of eQVzz/h, for the isotope's tabulated quadrupole moment Q (Stone, IAEA, INDC(NDS)-0833, 2021).", "Spin–orbit coupling is left out, which can move the gradients at and beside Yb and Re. In our tests it moved some heavy elements' by next to nothing, and Bi's in Bi₂Se₃ by over half.", "The remaining notes are on the crystal's structure and ground state.", "r²SCAN binds trivalent Yb too weakly, by about 0.6 eV for each Yb atom beyond its usual error, and divalent YbCl₂ by 0.4, in our tests against measurement. It also puts Yb's filled 4f levels too high, which narrows the gap of a compound of divalent Yb or closes it.", "r²SCAN can give a metal moments that are too large, or that the real one lacks, and can choose the wrong order."], "caution": "Some of these results are doubtful; see the notes after them.", "structure": {"cell": {"a": 8.34}, "sites": [["Ba", "8c", 0.25, 0.25, 0.25], ["Yb", "4a", 0, 0, 0], ["Re", "4b", 0.5, 0.5, 0.5], ["O", "24e", 0.2663, 0, 0]], "relaxed_in": "r²SCAN", "starting_structure": "a calculated one from the Materials Project"}, "values": {"sites": {"Ba": {"Vzz_1e21_V_per_m2": 1.57, "asymmetry": 0.01, "isotope": "137Ba", "quadrupole_coupling_size_MHz": 8.96, "highest_NQR_line_MHz": 4.48}, "Yb": {"Vzz_1e21_V_per_m2": null}, "Re": {"Vzz_1e21_V_per_m2": null}, "O": {"Vzz_1e21_V_per_m2": 3.24, "asymmetry": 0.0, "Vzz_axis": "along ⟨100⟩ (towards a neighbouring Re)", "isotope": "17O", "quadrupole_coupling_size_MHz": 2.0, "highest_NQR_line_MHz": 0.601}}}, "ground_state": {"method": "r²SCAN", "program": "dft", "energy_above_hull_meV_per_atom": 0, "magnetic_order": "antiferromagnetic", "kind_of_order_is_decided_in_this_method": false}, "notes_on_the_results": {"notes": ["In 10²¹ V/m², Vzz comes out as +20.3 (asymmetry 0.00) at Yb. That isn't given as a value, since the f shell may be partly filled, and this calculation can't be relied on for which of its orbitals are filled.", "In 10²¹ V/m², Vzz comes out as −4.38 (asymmetry 0.00) at Re. That isn't given as a value, since this run lacks the harder PAW data that we use for that element.", "At O, a coarser mesh of k-points changes the gradient by 11%.", "Among the atoms of O, Vzz lies along 3 different directions.", "At Ba, a coarser mesh of k-points may change the gradient by up to a quarter, or by 0.04 × 10²¹ V/m² where it is small.", "The gradients are those of the magnetic state, whose order, uneven filling of the orbitals or slight distortion can give a site a gradient or an asymmetry that the structure's symmetry forbids. Where it makes a site's atoms differ, the largest is given. Vzz runs from +1.72 to +3.24 at O. An NQR line leaves out the hyperfine field of that order, which would split it.", "The remaining notes are on the crystal's structure and ground state.", "The magnetic order is undecided, since the lowest states are too close to rank with confidence.", "In its magnetic order, a distortion strains the crystal by up to 0.5% and shifts atoms by up to 0.02 Å, which is averaged out in the structure that is given.", "With an open 4f shell on Yb, the crystal may really have a gap: in our tests r²SCAN left none in NaYbS₂, to which HSE06 gave 2.2 eV.", "The ground state leaves out spin–orbit coupling, which is strong on Re, and can change or remove the moments, and with them the order and any gap.", "A further run with spin–orbit coupling ended with markedly other moments than the ground state's, which may or may not be the coupling's doing."]}, "run_times": {"this_property": ["r²SCAN single point with electric field gradients, 3 runs (20 atoms, spin-polarised): from 2.0 min (294 k-points) to 15 min (640 k-points) on 16 vCPUs (AMD EPYC), summing to 21 min.", "r²SCAN single point (20 atoms, 294 k-points, spin-polarised): 3.7 min on 16 vCPUs (AMD EPYC).", "Together these used 6.7 vCPU-hours."]}}